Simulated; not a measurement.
{"formula": "La9Sn3N2", "space_group": "P-3m1", "property": "Mössbauer parameters", "of": {"nucleus": "119Sn"}, "method": {"name": "r²SCAN", "program": "dft", "known_error": "These runs use the DFT code's usual PAW data, as the ground state did."}, "notes": ["The parameters are for atoms at rest. Velocities are for the γ ray of 23.87 keV. The splitting has the sign of eQVzz, for the excited level's tabulated quadrupole moment Q of −132 mb (Stone, IAEA, INDC(NDS)-0833, 2021). A site's number counts its element's sites in the structure's order.", "The hyperfine field rests on the calculated magnetic order, leaves out its orbital and dipolar parts, and isn't given as a value. At Sb in Pd₂MnSb it was 15% too large (Phys. Rev. C 13, OSTI 7362589).", "The isomer shift is against CaSnO₃ or SnO₂, from the density at the nucleus by a straight line that is fitted to the measured shifts of 27 sites. How well it ranks similar crystals hasn't been tested.", "Spin–orbit coupling is left out, which can move the gradients at and beside Sn. In our tests it moved some heavy elements' by next to nothing, and Bi's in Bi₂Se₃ by over half.", "The gradients are those of the magnetic state, whose order, uneven filling of the orbitals or slight distortion can give a site a gradient or an asymmetry that the structure's symmetry forbids.", "The remaining notes are on the crystal's structure and ground state.", "r²SCAN can give a metal moments that are too large, or that the real one lacks, and can choose the wrong order."], "values": {"sites": {"Sn1": {"isomer_shift_mm_per_s": 1.77, "quadrupole_splitting_mm_per_s": -0.18, "Vzz_1e21_V_per_m2": 2.19, "asymmetry": 0, "Vzz_axis": "along c", "contact_hyperfine_field_T": null}, "Sn2": {"isomer_shift_mm_per_s": 1.77, "quadrupole_splitting_mm_per_s": 0.1, "Vzz_1e21_V_per_m2": -1.24, "asymmetry": 0, "Vzz_axis": "along c", "contact_hyperfine_field_T": null}}, "mean_isomer_shift_mm_per_s": 1.77}, "structure": {"cell": {"a": 7.23, "c": 8.835}, "sites": [["La", "3e", 0.5, 0, 0], ["La", "6i", 0.1714, 0.8286, 0.331], ["Sn", "1a", 0, 0, 0], ["Sn", "2d", "1/3", "2/3", 0.6656], ["N", "2d", "1/3", "2/3", 0.1678]], "relaxed_in": "r²SCAN", "starting_structure": "a calculated one from the Alexandria database"}, "ground_state": {"method": "r²SCAN", "program": "dft", "energy_above_hull_meV_per_atom": 46, "magnetic_order": "ferromagnetic"}, "notes_on_the_results": {"notes": ["At Sn1, a coarser mesh of k-points changes the quadrupole splitting by 0.02 mm/s.", "At Sn1 the calculation gives a contact hyperfine field of −0.6 T, counted as positive along the crystal's net spin moment.", "At Sn2, a coarser mesh of k-points changes the quadrupole splitting by 0.02 mm/s.", "At Sn2 the calculation gives a contact hyperfine field of −2.5 T, counted as positive along the crystal's net spin moment."]}, "run_times": {"this_property": ["r²SCAN single point with electric field gradients, 2 runs (14 atoms, 486 k-points, spin-polarised): 96 s to 1.7 min each on 16 vCPUs (Intel Xeon).", "r²SCAN single point with electric field gradients on a coarser k-mesh as a check, 2 runs (14 atoms, 288 k-points, spin-polarised): 3.0 to 3.5 min each on 4 vCPUs (Intel Xeon).", "Together these used 79 vCPU-minutes."]}}